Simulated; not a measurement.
{"material": "amorphous Al₀.₅Hf₀.₅O₁.₀₇N₀.₄₆ on GaN", "family": "amorphous insulators on GaN and silicon carbide", "design": {"channel": "GaN", "host": "Al", "guest": "Hf", "share": 0.5, "nitrogen": 0.3}, "what": "one cell of amorphous Al₀.₅Hf₀.₅O₁.₀₇N₀.₄₆", "formula": "Al22Hf22N20O47", "method": "Quenched from the melt with the learned potential PET-MAD, which also gave the vibrations, and relaxed with its cell in r²SCAN (our DFT code). The gap with vibrations is from one snapshot, so its difference from the gap at rest is noisy. A gap is at Γ. It passes over one filled level for every 20 anions, and up to as many empty ones that are spread over fewer than ten atoms. The optical permittivity is from r²SCAN in VASP.", "check_against_measurements": {"summary": "Barriers for holes were compared with 18 photoemission values from three groups, mostly of simple oxides on GaN. A change of insulator within one group's values was 0.63 eV off, against 1.03 eV for predicting no change, but among the metal oxides alone it was hardly better than predicting no change. Barriers for electrons failed the same check (1.6 eV off, no better than no change), and oxynitrides, the interface's own dipole and the other properties are unchecked.", "properties": {"barrier for holes": {"bar": "missed, with an error in a change of 0.63 eV, where 0.5 was allowed and predicting no change gives 1.03", "least_change_taken_as_resolved": "0.65 eV"}}, "failed": {"barrier for electrons": "an error in a change of 1.63 eV, against a bar of 0.50 and 1.60 for predicting no change"}}, "known_limit": "Against 12 measured cases on GaN and SiC, ten of this method's conduction edges were within about 0.8 eV, as often high as low. MgO's was about 3 eV too low, and that of an oxide of Al and Ti 1.5 eV too high. So a change in the barrier for electrons between insulators was no better than predicting none.", "caveats": ["By our own rule, a cell is partly crystallised if its cations' strongest Bragg peak is over half a perfect crystal's. Glassy ones have 0.15 to 0.4 of it, and some lie between.", "The hybrid's gaps of these glasses can miss those of real films by about 2 eV either way. Silica's is 9.9 eV against a measured 8.9 (Afanas'ev and Stesmans, 2000), and MgO's barriers on GaN are 2.3 eV for holes and 0.1 for electrons, against a measured 1.2 and 2.8 (Supardan and colleagues, 2019)."], "quench_ps": 13.8, "partly_crystallised": false, "density_g_cm3": 6.871, "optical_permittivity_zz": 4.282, "gap_ev": {"r2scan": 3.471, "hse06": 4.333, "dielectric_dependent_pbe0": 4.946, "dielectric_dependent_pbe0_with_vibrations": 4.73}, "cations": {"Al": {"anions_around": 4.364, "median_bond_angstrom": 1.846}, "Hf": {"anions_around": 6.273, "median_bond_angstrom": 2.131}}, "largest_force_left_ev_angstrom": 0.031, "structure_from_learned_potential": {"lattice_angstrom": [[11.064, 0.0, 0.0], [0.0, 11.064, 0.0], [0.0, 0.0, 11.064]], "sites_fractional": [["O", 0.6537, 0.3445, 0.8064], ["Al", 0.1017, 0.0056, 0.3554], ["O", 0.5842, 0.8836, 0.6299], ["N", 0.2262, 0.423, 0.2593], ["Al", 0.9583, 0.9937, 0.5998], ["O", 0.0345, 0.0772, 0.718], ["Al", 0.391, 0.0881, 0.1076], ["N", 0.3017, 0.6859, 0.2187], ["O", 0.6029, 0.7132, 0.4409], ["Hf", 0.5002, 0.2628, 0.548], ["O", 0.0177, 0.479, 0.404], ["Hf", 0.7872, 0.2422, 0.7478], ["O", 0.9488, 0.986, 0.3211], ["Hf", 0.9762, 0.8275, 0.2256], ["O", 0.0144, 0.0347, 0.0938], ["O", 0.4116, 0.077, 0.2725], ["O", 0.418, 0.3384, 0.6819], ["Hf", 0.6363, 0.5266, 0.8641], ["Al", 0.6306, 0.5891, 0.5471], ["O", 0.0214, 0.6469, 0.2412], ["O", 0.7295, 0.4195, 0.0124], ["Al", 0.1176, 0.575, 0.4984], ["Al", 0.915, 0.5619, 0.8603], ["O", 0.1652, 0.1184, 0.9345], ["Hf", 0.3414, 0.8594, 0.2561], ["O", 0.337, 0.7718, 0.833], ["N", 0.1116, 0.9976, 0.5138], ["N", 0.0175, 0.2647, 0.1565], ["Al", 0.0179, 0.7287, 0.6598], ["Hf", 0.8914, 0.1174, 0.2063], ["O", 0.1142, 0.8965, 0.8889], ["N", 0.3548, 0.871, 0.4373], ["Hf", 0.5222, 0.7623, 0.7777], ["N", 0.9042, 0.4282, 0.7695], ["O", 0.926, 0.8481, 0.6388], ["Hf", 0.0794, 0.3206, 0.3286], ["O", 0.431, 0.717, 0.6172], ["Hf", 0.8699, 0.5853, 0.3393], ["N", 0.6314, 0.6143, 0.709], ["Al", 0.0616, 0.7593, 0.9386], ["O", 0.1795, 0.6698, 0.9833], ["Al", 0.8052, 0.2046, 0.4753], ["Hf", 0.2815, 0.2682, 0.9046], ["N", 0.2936, 0.2179, 0.091], ["O", 0.9933, 0.5801, 0.5992], ["O", 0.8243, 0.3239, 0.5798], ["N", 0.92, 0.2212, 0.8784], ["Hf", 0.6202, 0.3927, 0.3218], ["Al", 0.8401, 0.6463, 0.0584], ["O", 0.3207, 0.9531, 0.0668], ["N", 0.8124, 0.0807, 0.5873], ["O", 0.2726, 0.9679, 0.6896], ["O", 0.0053, 0.6815, 0.8134], ["Al", 0.1391, 0.152, 0.1048], ["Hf", 0.6763, 0.8171, 0.2916], ["O", 0.9176, 0.2173, 0.365], ["O", 0.1128, 0.3633, 0.9427], ["N", 0.3297, 0.5121, 0.0438], ["O", 0.9482, 0.5292, 0.0208], ["O", 0.7798, 0.6369, 0.9118], ["N", 0.7355, 0.9781, 0.192], ["O", 0.7831, 0.4442, 0.2752], ["Hf", 0.9117, 0.3417, 0.027], ["Al", 0.5323, 0.0708, 0.7972], ["O", 0.5486, 0.0938, 0.0777], ["O", 0.3849, 0.116, 0.8465], ["Al", 0.3464, 0.4656, 0.3746], ["Hf", 0.3851, 0.3734, 0.1443], ["Al", 0.8741, 0.4736, 0.6096], ["N", 0.1795, 0.2935, 0.723], ["O", 0.8576, 0.7711, 0.3563], ["O", 0.1762, 0.2455, 0.4636], ["O", 0.7816, 0.2083, 0.0935], ["O", 0.6648, 0.1315, 0.8778], ["O", 0.6181, 0.9611, 0.4128], ["Al", 0.3089, 0.1744, 0.3754], ["Hf", 0.1826, 0.576, 0.1469], ["Al", 0.4955, 0.82, 0.5067], ["Hf", 0.6757, 0.9767, 0.9944], ["O", 0.1766, 0.1242, 0.2773], ["N", 0.2707, 0.5083, 0.5221], ["O", 0.4577, 0.3297, 0.9625], ["Hf", 0.6253, 0.2714, 0.9993], ["N", 0.4798, 0.5054, 0.2628], ["N", 0.1647, 0.7288, 0.5789], ["O", 0.4058, 0.3085, 0.3815], ["O", 0.2887, 0.5451, 0.7622], ["O", 0.568, 0.4434, 0.4973], ["N", 0.5051, 0.6373, 0.936], ["Al", 0.2805, 0.4118, 0.6642], ["Al", 0.0399, 0.3277, 0.8058], ["Al", 0.2964, 0.6427, 0.6313], ["Hf", 0.9916, 0.0422, 0.8943], ["N", 0.5427, 0.9226, 0.875], ["O", 0.9456, 0.7726, 0.05], ["O", 0.5603, 0.2866, 0.1822], ["O", 0.8346, 0.9604, 0.9182], ["N", 0.5188, 0.8117, 0.1991], ["O", 0.1452, 0.878, 0.2675], ["Al", 0.6643, 0.0065, 0.5673], ["Al", 0.3232, 0.6181, 0.9076], ["N", 0.6519, 0.2152, 0.4046], ["O", 0.7538, 0.6685, 0.1863], ["Al", 0.2324, 0.8808, 0.5501], ["Hf", 0.5994, 0.0918, 0.2728], ["Hf", 0.1976, 0.1299, 0.6216], ["Hf", 0.464, 0.6414, 0.1352], ["O", 0.3649, 0.1362, 0.5245], ["Hf", 0.2936, 0.945, 0.8775], ["O", 0.7848, 0.5563, 0.5031], ["O", 0.5809, 0.1271, 0.6518]]}, "structure_after_r2scan": {"lattice_angstrom": [[10.947, -0.225, 0.196], [-0.225, 11.144, 0.013], [0.196, 0.013, 11.008]], "sites_fractional": [["O", 0.6995, 0.354, 0.8501], ["Al", 0.1011, 0.9995, 0.3567], ["O", 0.5888, 0.8841, 0.6332], ["N", 0.2412, 0.4279, 0.2651], ["Al", 0.9557, 0.9913, 0.6008], ["O", 0.0343, 0.0652, 0.7217], ["Al", 0.39, 0.0924, 0.1154], ["N", 0.3287, 0.691, 0.2132], ["O", 0.6058, 0.7235, 0.4302], ["Hf", 0.5033, 0.2654, 0.5439], ["O", 0.0285, 0.4665, 0.4075], ["Hf", 0.7997, 0.2377, 0.7579], ["O", 0.9487, 0.9793, 0.318], ["Hf", 0.9906, 0.8229, 0.2101], ["O", 0.0143, 0.0287, 0.0967], ["O", 0.4075, 0.0751, 0.2788], ["O", 0.4361, 0.3475, 0.6891], ["Hf", 0.6164, 0.5175, 0.8533], ["Al", 0.6051, 0.5925, 0.5374], ["O", 0.0462, 0.6519, 0.251], ["O", 0.642, 0.463, 0.0515], ["Al", 0.1124, 0.5649, 0.5112], ["Al", 0.904, 0.5494, 0.8622], ["O", 0.1687, 0.1132, 0.9353], ["Hf", 0.3486, 0.861, 0.2578], ["O", 0.3296, 0.7712, 0.8174], ["N", 0.1127, 0.9875, 0.515], ["N", 0.0385, 0.2556, 0.161], ["Al", 0.9998, 0.7262, 0.6562], ["Hf", 0.8927, 0.117, 0.2123], ["O", 0.1126, 0.89, 0.8875], ["N", 0.3579, 0.8589, 0.4438], ["Hf", 0.5121, 0.78, 0.7833], ["N", 0.9245, 0.4288, 0.751], ["O", 0.9135, 0.8469, 0.6401], ["Hf", 0.0956, 0.3136, 0.3326], ["O", 0.4577, 0.6903, 0.6122], ["Hf", 0.8935, 0.5838, 0.3556], ["N", 0.6767, 0.568, 0.6842], ["Al", 0.0621, 0.7468, 0.9337], ["O", 0.1791, 0.6608, 0.9837], ["Al", 0.8022, 0.2169, 0.4833], ["Hf", 0.2932, 0.2677, 0.9026], ["N", 0.3009, 0.2209, 0.0901], ["O", 0.9473, 0.6019, 0.5596], ["O", 0.7891, 0.3309, 0.5929], ["N", 0.9375, 0.2158, 0.8752], ["Hf", 0.6347, 0.4172, 0.316], ["Al", 0.7698, 0.5657, 0.0786], ["O", 0.3115, 0.9627, 0.0695], ["N", 0.8182, 0.0869, 0.588], ["O", 0.271, 0.962, 0.6894], ["O", 0.9956, 0.6732, 0.8096], ["Al", 0.1493, 0.1389, 0.1062], ["Hf", 0.6758, 0.8261, 0.2802], ["O", 0.916, 0.2236, 0.367], ["O", 0.123, 0.3685, 0.9376], ["N", 0.3452, 0.5151, 0.0417], ["O", 0.9195, 0.5072, 0.021], ["O", 0.7639, 0.6079, 0.9136], ["N", 0.7321, 0.0023, 0.1977], ["O", 0.7983, 0.4923, 0.2316], ["Hf", 0.9551, 0.3307, 0.0268], ["Al", 0.5345, 0.0822, 0.8008], ["O", 0.5487, 0.1031, 0.0804], ["O", 0.3821, 0.1209, 0.8341], ["Al", 0.3686, 0.4634, 0.3896], ["Hf", 0.3951, 0.3809, 0.1468], ["Al", 0.8187, 0.4898, 0.621], ["N", 0.1942, 0.287, 0.7242], ["O", 0.848, 0.7543, 0.3175], ["O", 0.1756, 0.2343, 0.4717], ["O", 0.7966, 0.238, 0.0987], ["O", 0.6655, 0.136, 0.88], ["O", 0.6126, 0.9681, 0.4184], ["Al", 0.3088, 0.1677, 0.3828], ["Hf", 0.2031, 0.5797, 0.157], ["Al", 0.5036, 0.8246, 0.5058], ["Hf", 0.6526, 0.9648, 0.0151], ["O", 0.1792, 0.1223, 0.2818], ["N", 0.2691, 0.5059, 0.5293], ["O", 0.4681, 0.3275, 0.9531], ["Hf", 0.6328, 0.2759, 0.0132], ["N", 0.4912, 0.511, 0.2611], ["N", 0.1596, 0.7164, 0.59], ["O", 0.4032, 0.3017, 0.3823], ["O", 0.2951, 0.5417, 0.7658], ["O", 0.5244, 0.4575, 0.4825], ["N", 0.5052, 0.6531, 0.9188], ["Al", 0.2943, 0.4113, 0.6669], ["Al", 0.0516, 0.3334, 0.7949], ["Al", 0.3011, 0.6415, 0.6346], ["Hf", 0.9887, 0.0303, 0.901], ["N", 0.5174, 0.9342, 0.8785], ["O", 0.9549, 0.7696, 0.0496], ["O", 0.5661, 0.2864, 0.1962], ["O", 0.8178, 0.9636, 0.9361], ["N", 0.5283, 0.847, 0.1715], ["O", 0.1572, 0.8803, 0.2675], ["Al", 0.6657, 0.0133, 0.5698], ["Al", 0.3225, 0.6179, 0.9079], ["N", 0.6531, 0.2321, 0.4084], ["O", 0.689, 0.6873, 0.1481], ["Al", 0.2278, 0.8731, 0.5535], ["Hf", 0.5957, 0.1057, 0.2809], ["Hf", 0.1995, 0.1223, 0.6286], ["Hf", 0.4957, 0.6492, 0.1233], ["O", 0.3693, 0.1339, 0.5298], ["Hf", 0.2936, 0.9502, 0.8781], ["O", 0.7458, 0.5217, 0.4577], ["O", 0.5825, 0.1307, 0.6516]]}, "run_times": ["r²SCAN and HSE06 on the channel's crystal in our DFT code (4 atoms): 11 s on 16 vCPUs (Intel Xeon).", "melt, quench and vibrations of the glass with PET-MAD, 6 runs (111 atoms): 2,237 to 5,123 s each on 4 vCPUs (AMD EPYC).", "r²SCAN relaxation of the glass in our DFT code, 6 runs (111 atoms): 168 to 415 s each on 16 vCPUs (AMD EPYC, Intel Xeon).", "levels of the glass in our DFT code, once with HSE06 and twice with dielectric-dependent PBE0, 6 runs (111 atoms): 306 to 1,129 s each on 16 vCPUs (AMD EPYC, Intel Xeon).", "melt and quench of the insulator on the channel with PET-MAD, 10 runs (297 atoms): 852 to 1,817 s each on 16 vCPUs (AMD EPYC, Intel Xeon).", "r²SCAN relaxation of the stack in our DFT code, 10 runs (387 atoms): 419 to 1,019 s each on 16 vCPUs (AMD EPYC, Intel Xeon)."]}